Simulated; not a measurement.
{"formula": "Rb2H2P2O6·2H2O", "space_group": "P2_1/c", "property": "orbital make-up of the electronic states", "method": {"name": "r²SCAN, with Löwdin's projections of the states", "program": "our DFT code", "known_error": "In our tests on 61 crystals, our DFT code and VASP agreed within 0.05 eV on a centre and 1 point on a share nine times in ten, but another choice of orbitals often changes a share by 10 to 60% of itself, and typically moves a centre by 0.1 eV, or by 0.3 for an early metal's d and 0.7 for a metal's p."}, "notes": ["Our DFT code projects the states on free atoms' orbitals, made orthogonal by Löwdin's method, and our own script averages over energy, so counts and shares are approximate.", "A shell's centre is the mean energy of the middle 80% of its filled states, over all its element's atoms, and its marks are the means around their 10% and 90% points. Its count includes its share of the bonds, so a formally empty shell has one too.", "What a shell has below the lowest energy that is counted, as in the 2s bands of N, O and F, is left out, so its count can be short.", "Energies are from the valence-band top, and states are counted down to −12 eV, or −17 for Rb 4p. A shell may have gaps between its marks, so its centre is a mean and needn't be a level. Weight in a distant band can pull a mark far out, and the centre too.", "The shares of the highest filled and the lowest empty state are means over any states that are degenerate with them. Those within 0.3 eV can differ, since a flatter band nearby can outweigh that state.", "These states are calculated without spin–orbit coupling, which would split Rb 4p.", "The remaining notes are on the crystal's structure and ground state.", "The gap in r²SCAN is typically 20 to 30% too narrow, by our tests."], "caution": "Some of these results are doubtful; see the notes after them.", "values": {"filled_shells": {"Rb 4p": {"electrons_per_atom": 6.0, "centre_eV": -8.61, "lower_mark_eV": -8.8, "upper_mark_eV": -8.3}, "H 1s": {"electrons_per_atom": 0.4, "centre_eV": -6.88, "lower_mark_eV": -9.0, "upper_mark_eV": -3.9}, "P 3p": {"electrons_per_atom": 1.5, "centre_eV": -5.15, "lower_mark_eV": -8.7, "upper_mark_eV": -1.6}, "O 2p": {"electrons_per_atom": 5.0, "centre_eV": -2.99, "lower_mark_eV": -7.2, "upper_mark_eV": -0.9}}, "shares_within_0.3_eV_of_the_valence_band_top_percent": {"O 2p": 74, "P 3p": 9, "H 1s": 1, "the rest": 16}, "shares_within_0.3_eV_of_the_conduction_band_bottom_percent": {"H 1s": 8, "P 3p": 7, "O 2p": 5, "the rest": 80}, "shares_of_the_highest_filled_state_percent": {"O 2p": 75, "P 3p": 9, "H 1s": 1, "the rest": 15}, "shares_of_the_lowest_empty_state_percent": {"H 1s": 7, "P 3p": 6, "O 2p": 4, "the rest": 83}}, "structure": {"cell": {"a": 14.807, "b": 9.102, "c": 6.838, "beta": 98.93}, "sites": [["Rb", "4e", 0.1331, 0.1545, 0.1161], ["Rb", "4e", 0.3192, 0.6155, 0.9111], ["H", "4e", 0.0754, 0.6856, 0.7917], ["H", "4e", 0.2056, 0.5568, 0.373], ["H", "4e", 0.3086, 0.5377, 0.4305], ["H", "4e", 0.3272, 0.1744, 0.5751], ["H", "4e", 0.3257, 0.2145, 0.9041], ["H", "4e", 0.4961, 0.1639, 0.3048], ["P", "4e", 0.0582, 0.5672, 0.0652], ["P", "4e", 0.4887, 0.0489, 0.8517], ["O", "4e", 0.0196, 0.7043, 0.1471], ["O", "4e", 0.1087, 0.6074, 0.8819], ["O", "4e", 0.1224, 0.0266, 0.7052], ["O", "4e", 0.2566, 0.5859, 0.4754], ["O", "4e", 0.2881, 0.2126, 0.4582], ["O", "4e", 0.3863, 0.0622, 0.7855], ["O", "4e", 0.4567, 0.6895, 0.6455], ["O", "4e", 0.4658, 0.0635, 0.2798]], "relaxed_in": "r²SCAN", "starting_structure": "a calculated one from the Materials Project"}, "ground_state": {"method": "r²SCAN", "program": "our DFT code", "energy_above_hull_meV_per_atom": 56, "magnetic_order": "none"}, "notes_on_the_results": {"notes": ["The highest energy at which Rb 4p holds most of the states is −8.35 eV, with no empty range between that and the next filled states.", "The rest of the states lies in shells that aren't named, such as most elements' outer s, or in no orbital, as between the atoms. At the conduction-band bottom it is so large that the named shells are a poor description. Most metals' empty p shells aren't projected on, so their neighbours' counts and shares take in part of that weight."]}, "run_times": {"this_property": ["Our DFT code, r²SCAN single point with density of states (72 atoms, 36 k-points, 192-point k-mesh for the density of states): 3.4 min on 16 vCPUs (AMD EPYC)."]}}